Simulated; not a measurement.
{"series": "β-Hydride elimination from NMe2 in Si(NMe2)Z3, in the gas", "what_changes": "the ligand Z, which stays", "about": "These values are gathered from the members' own records, and the series may have further members that aren't given here. A pair of members is compared in the methods that have both. The methods disagree on it if two put it in opposite orders, each by more than any stated margin, and it's otherwise too close to tell if one is within that margin. Signs are counted likewise. A percentage is null where the mean size is within the margin. Agreement between methods doesn't show that they're right.", "quantities": [{"quantity": "the reaction's enthalpy at 298 K, in kJ/mol", "methods_and_checks": ["Single points, in Gaussian bases, on PBE0-D3(BJ) structures, with shared vibrational and spin–orbit terms. CCSD(T) is in a triple-zeta basis, with MP2's correction to quadruple zeta. A member may never have been made. The check that follows covers only the members that are marked as within it. On 16 measured enthalpies of reductive elimination (of H2, CH4, SiH4 or a halogen, mostly from groups 13 and 14), ωB97M-V is off by a mean of 11 kJ/mol (3.7%), and passes the marks that were set beforehand."], "members": [{"member": "SiH3(NMe2) (Z = H)", "ωB97M-V": 136.7, "PBE0-D3(BJ)": 144.8, "r²SCAN-D4": 136.8, "ωB97M(2)": 135.7, "CCSD(T)": 131.5}, {"member": "SiMe3(NMe2) (Z = Me)", "ωB97M-V": 149.8, "PBE0-D3(BJ)": 156.1, "r²SCAN-D4": 149.1, "ωB97M(2)": 148.1, "CCSD(T)": 144.8}, {"member": "SiF3(NMe2) (Z = F)", "ωB97M-V": 170.6, "PBE0-D3(BJ)": 178.3, "r²SCAN-D4": 172.7, "ωB97M(2)": 167.7, "CCSD(T)": 164.2}, {"member": "SiCl3(NMe2) (Z = Cl)", "ωB97M-V": 169.4, "PBE0-D3(BJ)": 176.6, "r²SCAN-D4": 168.9, "ωB97M(2)": 169.1, "CCSD(T)": 164.2}, {"member": "Si(NMe2)4 (Z = NMe2, dimethylamido)", "ωB97M-V": 167.6, "PBE0-D3(BJ)": 172.3, "r²SCAN-D4": 165.7, "ωB97M(2)": 164.2, "CCSD(T)": 161.2}, {"member": "Si(NMe2)(OMe)3 (Z = OMe, methoxo)", "note": "In PBE0-D3(BJ), the saddle keeps 1 stray imaginary mode, of up to 48i cm⁻¹, which pushing the atoms that way didn't remove.", "ωB97M-V": 170.0, "PBE0-D3(BJ)": 176.2, "r²SCAN-D4": 170.2, "ωB97M(2)": 167.1, "CCSD(T)": 164.5}], "agreement": {"margin": 4.0, "all methods": {"on_each_member's_sign": {"agree": 6, "disagree": 0}, "on_each_pair's_order": {"agree": 9, "disagree": 0, "too_close_to_tell": 6}}, "PBE0-D3(BJ) against ωB97M-V": {"on_each_member's_sign": {"agree": 6, "disagree": 0}, "on_each_pair's_order": {"agree": 9, "disagree": 0, "too_close_to_tell": 6}, "mean_difference": 6.7, "mean_absolute_difference_as_percent_of_the_mean_size": 4.2, "mean_absolute_difference_in_changes_between_members_as_percent_of_their_mean_size": 9.7}, "r²SCAN-D4 against ωB97M-V": {"on_each_member's_sign": {"agree": 6, "disagree": 0}, "on_each_pair's_order": {"agree": 9, "disagree": 0, "too_close_to_tell": 6}, "mean_difference": -0.117, "mean_absolute_difference_as_percent_of_the_mean_size": 0.6, "mean_absolute_difference_in_changes_between_members_as_percent_of_their_mean_size": 10.0}, "ωB97M(2) against ωB97M-V": {"on_each_member's_sign": {"agree": 6, "disagree": 0}, "on_each_pair's_order": {"agree": 9, "disagree": 0, "too_close_to_tell": 6}, "mean_difference": -2.03, "mean_absolute_difference_as_percent_of_the_mean_size": 1.3, "mean_absolute_difference_in_changes_between_members_as_percent_of_their_mean_size": 9.7}, "CCSD(T) against ωB97M-V": {"on_each_member's_sign": {"agree": 6, "disagree": 0}, "on_each_pair's_order": {"agree": 9, "disagree": 0, "too_close_to_tell": 6}, "mean_difference": -5.62, "mean_absolute_difference_as_percent_of_the_mean_size": 3.5, "mean_absolute_difference_in_changes_between_members_as_percent_of_their_mean_size": 4.7}}}, {"quantity": "the saddle point's enthalpy over the separate reactants at 298 K, in kJ/mol", "methods_and_checks": ["Single points, in Gaussian bases, on PBE0-D3(BJ) structures, with shared vibrational and spin–orbit terms. CCSD(T) is in a triple-zeta basis, with MP2's correction to quadruple zeta. A member may never have been made. The check that follows covers only the members that are marked as within it. A check on 9 measured activation energies (of β-hydride elimination from alkyls of B, Al and Ga, and of the decay of SiH4, Si2H6 and GeH4) missed its marks, as only 5 gave a saddle in PBE0. With ωB97M-V added for such saddles, 9 of the same cases give one, and ωB97M-V is off by a mean of 10 kJ/mol (6.3%), and most on Si2H6, whose saddle lies under its products. Its changes between like molecules are 83% off, and too few are clear for a verdict."], "members": [{"member": "SiH3(NMe2) (Z = H)", "ωB97M-V": 327.4, "PBE0-D3(BJ)": 315.6, "r²SCAN-D4": 305.6, "ωB97M(2)": 333.4, "CCSD(T)": 330.3}, {"member": "SiMe3(NMe2) (Z = Me)", "ωB97M-V": 338.9, "PBE0-D3(BJ)": 329.7, "r²SCAN-D4": 321.3, "ωB97M(2)": 343.4, "CCSD(T)": 342.5}, {"member": "SiF3(NMe2) (Z = F)", "ωB97M-V": 326.1, "PBE0-D3(BJ)": 320.3, "r²SCAN-D4": 311.2, "ωB97M(2)": 332.0, "CCSD(T)": 335.3}, {"member": "SiCl3(NMe2) (Z = Cl)", "ωB97M-V": 318.7, "PBE0-D3(BJ)": 308.9, "r²SCAN-D4": 300.8, "ωB97M(2)": 323.7, "CCSD(T)": 322.8}, {"member": "Si(NMe2)4 (Z = NMe2, dimethylamido)", "ωB97M-V": 333.8, "PBE0-D3(BJ)": 324.2, "r²SCAN-D4": 314.7, "ωB97M(2)": 335.3, "CCSD(T)": 334.8}, {"member": "Si(NMe2)(OMe)3 (Z = OMe, methoxo)", "note": "In PBE0-D3(BJ), the saddle keeps 1 stray imaginary mode, of up to 48i cm⁻¹, which pushing the atoms that way didn't remove.", "ωB97M-V": 329.7, "PBE0-D3(BJ)": 319.9, "r²SCAN-D4": 310.3, "ωB97M(2)": 332.1, "CCSD(T)": 332.8}], "agreement": {"margin": 4.0, "all methods": {"on_each_member's_sign": {"agree": 6, "disagree": 0}, "on_each_pair's_order": {"agree": 9, "disagree": 0, "too_close_to_tell": 6}}, "PBE0-D3(BJ) against ωB97M-V": {"on_each_member's_sign": {"agree": 6, "disagree": 0}, "on_each_pair's_order": {"agree": 11, "disagree": 0, "too_close_to_tell": 4}, "mean_difference": -9.33, "mean_absolute_difference_as_percent_of_the_mean_size": 2.8, "mean_absolute_difference_in_changes_between_members_as_percent_of_their_mean_size": 25.3}, "r²SCAN-D4 against ωB97M-V": {"on_each_member's_sign": {"agree": 6, "disagree": 0}, "on_each_pair's_order": {"agree": 11, "disagree": 0, "too_close_to_tell": 4}, "mean_difference": -18.4, "mean_absolute_difference_as_percent_of_the_mean_size": 5.6, "mean_absolute_difference_in_changes_between_members_as_percent_of_their_mean_size": 32.5}, "ωB97M(2) against ωB97M-V": {"on_each_member's_sign": {"agree": 6, "disagree": 0}, "on_each_pair's_order": {"agree": 9, "disagree": 0, "too_close_to_tell": 6}, "mean_difference": 4.22, "mean_absolute_difference_as_percent_of_the_mean_size": 1.3, "mean_absolute_difference_in_changes_between_members_as_percent_of_their_mean_size": 26.5}, "CCSD(T) against ωB97M-V": {"on_each_member's_sign": {"agree": 6, "disagree": 0}, "on_each_pair's_order": {"agree": 10, "disagree": 0, "too_close_to_tell": 5}, "mean_difference": 3.98, "mean_absolute_difference_as_percent_of_the_mean_size": 1.2, "mean_absolute_difference_in_changes_between_members_as_percent_of_their_mean_size": 35.7}}}]}